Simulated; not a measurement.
{"material": "amorphous SiO₂/largely crystalline HfO₂ with an oxide layer of Cs, at 3.6×10¹⁴ cations/cm²", "family": "thinner and thicker dipole layers between amorphous silica and largely crystalline hafnia", "design": {"dopant": "Cs", "codopant": null, "share": 50, "cations": 4}, "added_cations_1e14_per_cm2": {"Cs": 3.63}, "method": "Learned potentials made this structure. NEP89 quenched the two films, and PET-MAD relaxed them, and then, with every mass set to 25 u, melted the middle of the stack at 5000 K, held it at 3200 K for 4.5 ps, cooled it to 1400 K in 9 ps and then to 100 K, and relaxed it. r²SCAN at 500 eV (PAW, Γ point, dipole correction) then relaxed it for up to 12 steps, towards 0.12 eV/Å. Atoms tagged 0 stayed where the potentials put them, and those tagged 2 moved as one body. The undoped stacks' and crystalline oxides' values were calculated beforehand in the DFT code, with the same PAW files. A threshold shift is the vacuum step of a blank, which is the same stack with a layer of HfO₂, less this stack's. The blank's layer has as many cations as this one. What HSE06 adds to the blank is taken from a blank with eight. No cell was tested for whether bonds still join the silica to the hafnia.", "check_against_measurements": "At this dose the method failed its check. With La, Al and Y, mean shifts from the blank were 0.165 V off, where predicting no shift gives 0.166, though the three came out in the measured order. From the stack with no layer, which wasn't the check's zero, they were 0.05 V off. The measured values were interpolated or scaled from other doses, and the other elements and quantities are unchecked at this one. No measured shift was compared for Cs.", "limits": "There is no silicon channel, gate metal or fixed charge, and the layer was put at the interface by hand. The potentials have no explicit long-range electrostatics. PET-MAD's energies favour large dipoles more than r²SCAN's do, so it probably exaggerates differences between layers. The slab's free faces can set its gap. The melt's height is fixed by an assumed volume for each oxide, which the added thickness mostly repeats.", "note": "This is one small glass. Its step scatters from glass to glass by 0.6 to 1.2 V, depending on the layer, so only the mean of many is a prediction. A state's shares are as the DFT code divides it among the atoms, and another division would give other shares.", "zero_of_the_shifts": "The blank only adds HfO₂ to HfO₂, which should shift nothing, yet its vacuum step lies 0.21 ± 0.05 V from that of the stack with no layer, for an unknown cause. So the zero of these shifts is unsure by about that much, and those from the blank were mostly more negative than the measured ones.", "threshold_shift_of_all_cells_V": {"mean": -1.535, "standard_error": 0.116, "cells": 126, "mean_from_the_stack_with_no_layer": -1.317}, "r2SCAN": {"vacuum_step_hafnia_less_silica_eV": 0.534, "slab_gap_eV": 3.302, "highest_filled_state_shares": {"Si": 0.0, "O": 0.91, "Hf": 0.05, "Cs": 0.04}, "lowest_empty_state_shares": {"Si": 0.25, "O": 0.66, "Hf": 0.03, "Cs": 0.05}, "threshold_shift_V": -1.978, "largest_force_left_eV_per_angstrom": 0.072, "dopants": {"Cs": {"effective_coordination_number": 6.0, "oxygen_bond_angstrom": 3.048, "share_of_its_oxygens_on_Si": 0.56, "share_of_its_oxygens_on_Hf": 0.48}}, "Si_O_Si_bridges": 47, "oxygens_on_one_Si": 2, "O_O_bonds": 0}, "structure_from_the_learned_potentials": {"cell_angstrom": [10.5, 10.5, 29.0], "elements": "Si O O O O O O Si O Si O O Si O Si Si O O O O O O O Si O Si Si Si O Si O O Si O Si O O O Si Si O O O O O O Si Si O O O O O O Si Si O O O O O Si Si O O O O Si O Si O Si Hf O O Hf O O Hf Hf Hf O O Hf O O Hf O O O O O O Hf Hf O O Hf O O O O O O O O Hf O O Hf O O Hf Hf O O Hf O O O O O O Hf O Hf O O O Hf O O O Hf Hf Hf Hf O O O O O Hf Hf O O Cs Cs Cs Cs", "tags": "111010101010111010011001010101100011111010010110000111001101001101000001211112221112221121212212111211121112221221221211222121111212212121212222111111", "positions_angstrom": [[8.368, 3.509, 11.918], [2.728, 10.301, 11.521], [7.011, 9.234, 17.839], [4.388, 4.452, 6.382], [2.219, 7.986, 12.548], [7.135, 4.186, 6.315], [0.889, 2.574, 9.659], [8.097, 5.47, 6.691], [7.144, 2.55, 12.444], [2.338, 1.19, 6.127], [6.345, 1.41, 10.144], [5.652, 2.505, 7.76], [5.74, 7.442, 9.907], [7.14, 6.618, 10.087], [10.459, 5.495, 12.497], [0.326, 8.301, 8.752], [8.195, 8.754, 12.079], [5.387, 7.601, 8.36], [7.51, 8.94, 7.293], [6.414, 0.043, 12.484], [3.774, 6.109, 13.325], [2.685, 3.723, 8.095], [7.8, 0.941, 7.884], [0.636, 2.934, 11.202], [9.202, 10.196, 5.738], [6.124, 1.47, 11.755], [0.176, 9.542, 6.069], [2.412, 6.886, 13.789], [9.549, 5.746, 5.99], [3.126, 1.368, 11.438], [9.94, 6.828, 11.789], [5.148, 8.707, 6.098], [6.307, 1.23, 8.531], [0.181, 9.492, 7.684], [1.737, 9.01, 11.396], [6.163, 5.241, 12.643], [9.503, 8.327, 9.705], [4.648, 6.74, 10.87], [7.369, 5.173, 9.417], [5.132, 10.328, 6.354], [9.116, 4.603, 12.933], [1.743, 5.409, 6.154], [5.978, 4.854, 8.596], [1.855, 2.207, 12.059], [0.517, 6.892, 7.962], [3.366, 1.828, 9.9], [5.139, 6.391, 12.434], [0.481, 6.482, 6.388], [0.49, 7.967, 5.602], [2.345, 2.781, 5.669], [3.814, 0.568, 5.809], [6.072, 8.934, 10.474], [1.587, 8.512, 9.833], [9.649, 2.475, 11.667], [2.765, 4.144, 6.524], [6.256, 7.944, 7.029], [7.92, 4.113, 10.495], [5.781, 7.926, 12.882], [8.501, 5.274, 8.266], [4.545, 1.728, 12.154], [6.557, 0.323, 5.692], [7.849, 10.387, 6.622], [6.605, 9.007, 11.996], [0.189, 9.37, 11.821], [1.267, 0.123, 5.497], [0.749, 4.53, 11.45], [5.297, 0.058, 7.98], [2.272, 2.344, 8.84], [1.971, 1.234, 7.71], [5.749, 4.013, 7.206], [7.004, 6.656, 6.411], [9.53, 8.316, 11.325], [9.941, 2.225, 23.068], [7.038, 5.702, 17.818], [9.482, 5.716, 17.813], [0.439, 5.726, 19.349], [4.578, 0.491, 19.436], [3.543, 3.974, 23.494], [2.1, 7.472, 21.973], [4.691, 5.722, 23.06], [3.097, 4.006, 18.317], [4.566, 4.003, 19.711], [4.208, 9.162, 17.725], [9.939, 5.724, 23.076], [5.941, 5.723, 21.476], [5.983, 0.472, 23.442], [0.439, 2.196, 19.366], [1.754, 2.405, 17.889], [8.791, 7.475, 23.503], [1.718, 9.135, 17.815], [8.794, 0.481, 23.502], [1.779, 0.478, 19.737], [8.792, 3.973, 23.498], [4.689, 9.219, 23.066], [0.458, 9.235, 19.341], [0.69, 9.217, 21.491], [7.098, 3.984, 19.82], [8.353, 3.968, 18.267], [1.844, 7.448, 19.763], [0.734, 3.976, 23.441], [7.073, 7.452, 19.808], [4.263, 2.389, 17.764], [9.81, 3.961, 19.638], [3.218, 9.221, 21.679], [9.797, 7.479, 19.625], [2.735, 0.638, 15.984], [3.029, 7.458, 18.032], [8.47, 2.225, 21.679], [0.734, 0.474, 23.441], [7.356, 7.474, 21.969], [7.045, 2.236, 17.84], [3.542, 7.472, 23.493], [9.941, 9.223, 23.078], [5.654, 5.738, 19.319], [8.469, 9.226, 21.692], [3.215, 5.722, 21.677], [8.31, 0.475, 18.262], [0.697, 2.223, 21.485], [1.817, 4.006, 19.886], [7.079, 0.485, 19.83], [0.689, 5.727, 21.489], [3.221, 2.221, 21.684], [5.983, 3.979, 23.441], [5.633, 2.22, 19.323], [3.543, 0.47, 23.497], [5.58, 9.234, 19.293], [9.501, 2.208, 17.768], [4.519, 7.453, 19.511], [4.258, 5.662, 17.741], [7.357, 0.475, 21.974], [9.466, 9.226, 17.779], [8.468, 5.725, 21.688], [5.982, 7.469, 23.437], [8.334, 7.465, 18.253], [7.354, 3.975, 21.969], [3.007, 0.534, 17.841], [4.689, 2.222, 23.073], [9.767, 0.463, 19.628], [5.943, 2.229, 21.49], [1.772, 5.652, 17.848], [0.733, 7.474, 23.451], [5.944, 9.218, 21.484], [2.105, 3.972, 21.968], [2.106, 0.471, 21.97], [1.038, 5.884, 13.658], [2.542, 7.461, 15.258], [4.954, 9.692, 15.056], [1.023, 2.972, 15.154], [0.516, 9.519, 15.133], [5.665, 4.126, 15.184]]}, "structure_after_r2SCAN": {"cell_angstrom": [10.5, 10.5, 29.0], "elements": "Si O O O O O O Si O Si O O Si O Si Si O O O O O O O Si O Si Si Si O Si O O Si O Si O O O Si Si O O O O O O Si Si O O O O O O Si Si O O O O O Si Si O O O O Si O Si O Si Hf O O Hf O O Hf Hf Hf O O Hf O O Hf O O O O O O Hf Hf O O Hf O O O O O O O O Hf O O Hf O O Hf Hf O O Hf O O O O O O Hf O Hf O O O Hf O O O Hf Hf Hf Hf O O O O O Hf Hf O O Cs Cs Cs Cs", "tags": "111010101010111010011001010101100011111010010110000111001101001101000001211112221112221121212212111211121112221221221211222121111212212121212222111111", "positions_angstrom": [[8.33, 3.499, 11.866], [2.685, 10.329, 11.5], [6.018, 9.295, 17.374], [4.388, 4.452, 6.382], [2.062, 8.051, 12.557], [7.135, 4.186, 6.315], [0.867, 2.55, 9.62], [8.097, 5.47, 6.691], [7.126, 2.545, 12.424], [2.338, 1.19, 6.127], [6.334, 1.391, 10.143], [5.652, 2.505, 7.76], [5.705, 7.451, 9.922], [7.103, 6.613, 10.101], [10.392, 5.503, 12.397], [0.326, 8.301, 8.752], [8.152, 8.737, 12.054], [5.387, 7.601, 8.36], [7.51, 8.94, 7.293], [6.401, 0.052, 12.5], [3.659, 6.286, 13.383], [2.685, 3.723, 8.095], [7.8, 0.941, 7.884], [0.604, 2.944, 11.152], [9.202, 10.196, 5.738], [6.102, 1.463, 11.753], [0.176, 9.542, 6.069], [2.216, 6.932, 13.776], [9.549, 5.746, 5.99], [3.096, 1.393, 11.427], [9.925, 6.872, 11.722], [5.148, 8.707, 6.098], [6.307, 1.23, 8.531], [0.181, 9.492, 7.684], [1.662, 9.066, 11.38], [5.964, 5.221, 12.654], [9.459, 8.325, 9.639], [4.589, 6.793, 10.886], [7.356, 5.184, 9.409], [5.132, 10.328, 6.354], [9.036, 4.647, 12.821], [1.743, 5.409, 6.154], [5.978, 4.854, 8.596], [1.834, 2.258, 12.013], [0.517, 6.892, 7.962], [3.369, 1.836, 9.891], [5.033, 6.448, 12.474], [0.481, 6.482, 6.388], [0.49, 7.967, 5.602], [2.345, 2.781, 5.669], [3.814, 0.568, 5.809], [6.044, 8.941, 10.486], [1.569, 8.52, 9.827], [9.619, 2.475, 11.624], [2.765, 4.144, 6.524], [6.256, 7.944, 7.029], [7.866, 4.073, 10.443], [5.741, 7.948, 12.908], [8.501, 5.274, 8.266], [4.522, 1.727, 12.145], [6.557, 0.323, 5.692], [7.849, 10.387, 6.622], [6.562, 9.012, 12.015], [0.1, 9.455, 11.704], [1.267, 0.123, 5.497], [0.665, 4.55, 11.329], [5.297, 0.058, 7.98], [2.272, 2.344, 8.84], [1.971, 1.234, 7.71], [5.749, 4.013, 7.206], [7.004, 6.656, 6.411], [9.475, 8.344, 11.256], [8.884, 2.273, 22.599], [6.055, 5.747, 17.367], [8.502, 5.78, 17.337], [-0.553, 5.793, 18.871], [3.549, 0.551, 18.99], [2.486, 4.021, 23.026], [1.044, 7.52, 21.504], [3.635, 5.77, 22.592], [2.095, 4.044, 17.868], [3.533, 4.034, 19.268], [3.244, 9.245, 17.28], [8.882, 5.772, 22.607], [4.884, 5.771, 21.007], [4.926, 0.52, 22.973], [-0.585, 2.244, 18.909], [0.771, 2.409, 17.461], [7.735, 7.523, 23.034], [0.743, 9.177, 17.37], [7.738, 0.529, 23.034], [0.747, 0.51, 19.275], [7.736, 4.021, 23.029], [3.633, 9.267, 22.597], [-0.552, 9.265, 18.883], [-0.366, 9.265, 21.022], [6.065, 4.021, 19.338], [7.359, 4.029, 17.812], [0.806, 7.488, 19.284], [-0.323, 4.024, 22.972], [6.042, 7.509, 19.334], [3.277, 2.437, 17.281], [8.785, 4.017, 19.171], [2.162, 9.269, 21.21], [8.761, 7.529, 19.169], [1.771, 0.6, 15.537], [2.086, 7.49, 17.506], [7.413, 2.273, 21.21], [-0.322, 0.522, 22.972], [6.299, 7.522, 21.5], [6.049, 2.269, 17.362], [2.486, 7.52, 23.024], [8.885, 9.271, 22.609], [4.647, 5.771, 18.854], [7.412, 9.274, 21.223], [2.158, 5.77, 21.208], [7.308, 0.52, 17.81], [-0.359, 2.271, 21.016], [0.776, 4.058, 19.408], [6.045, 0.534, 19.356], [-0.368, 5.775, 21.02], [2.165, 2.269, 21.215], [4.927, 4.027, 22.972], [4.622, 2.266, 18.856], [2.487, 0.518, 23.028], [4.583, 9.284, 18.841], [8.512, 2.257, 17.292], [3.516, 7.488, 19.014], [3.292, 5.652, 17.276], [6.3, 0.523, 21.506], [8.482, 9.273, 17.303], [7.411, 5.773, 21.219], [4.926, 7.517, 22.968], [7.326, 7.513, 17.797], [6.297, 4.023, 21.5], [2.011, 0.539, 17.428], [3.633, 2.27, 22.604], [8.742, 0.511, 19.172], [4.887, 2.277, 21.022], [0.79, 5.698, 17.368], [-0.324, 7.522, 22.982], [4.887, 9.266, 21.015], [1.048, 4.02, 21.499], [1.05, 0.519, 21.501], [0.957, 5.844, 13.565], [2.126, 7.504, 15.247], [4.211, 9.873, 14.756], [-0.049, 2.626, 14.868], [-0.375, 9.22, 14.819], [4.74, 3.848, 14.916]]}, "run_times": ["melt and quench of 2 cells with the learned potential PET-MAD, 64 runs (150 atoms): 2,106 to 4,467 s each on 4 vCPUs (AMD EPYC, Intel Xeon).", "r²SCAN relaxation, 127 runs (150 atoms): 109 to 1,030 s each on 16 vCPUs (AMD EPYC, Intel Xeon).", "HSE06 single point, 4 runs (150 atoms): 405 to 669 s each on 16 vCPUs (AMD EPYC, Intel Xeon)."]}